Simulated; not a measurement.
{"material": "Y₃Si₅ on Ga₂AsSb(001)", "family": "semiconductors under one contact", "design": {"semiconductor": "Ga2AsSb", "face": "(001)", "contact": "Y3Si5"}, "name": "Y₃Si₅ on Ga₂AsSb(001)", "semiconductor": "Ga2AsSb", "semiconductor_face": "(001)", "contact": "Y3Si5", "contact_structure": "AlB₂ type with ordered vacancies", "contact_space_group": "P-62m", "spin": "none, so any magnetic order is left out", "terminating_element": null, "segregated_element": null, "method": "Periodic cells of alternating semiconductor and contact, each with two interfaces and its own orientation of the contact, which takes the strain. The learned potential PET-MAD chose each cell's endings and arrangement. Our DFT code then relaxed all but the semiconductor's middle in r²SCAN (PAW, 480 eV). A barrier joins r²SCAN's Fermi level to the bulk's HSE06 band edges through the electrostatic potential in that middle, with spin–orbit coupling in the valence edge. It and the interface energy are means of the cell's two interfaces. The interface energy is against the bulk semiconductor and the strained contact, whose strain energy is the learned potential's, at the chemical potentials given, which are in the middle of any range that is left free, and against the pure element for any added atoms. That with no reservoir has each cell at the potentials that favour it least, of those that the two crystals allow with the difference between the two mixed elements held as given. A relaxation has settled once its forces are under 0.12 eV/Å and the next step promises under 0.03 eV, or once they are under 0.35 eV/Å and two steps have gained under 0.03 eV.", "check_against_measurements": {"summary": "The calculated electron barriers were compared with 84 published values, for cleanly laid metals and a few silicides on 16 semiconductors, and their difference between two semiconductors under one contact was 0.42 eV off (root mean square), or 0.38 eV without two partly finished cases. Diamond, SiC, GaN and ZnO were then set aside, as their barriers had been 0.6 to 1.2 eV off in separate checks of changing the contact, and on the other eleven it was 0.30 eV off, against 0.58 eV for predicting none, with barriers that were 0.16 eV too low on average, and nearly 0.4 eV on ZnS, ZnTe and CdTe. The difference between two contacts on one III–V crystal was worse than predicting none, and so was that between two nitrides or other such compounds on Si or Ge. On Ge, counting a later comparison, six of the seven contacts that were calculated under 0.35 eV measure 0.49 to 0.60. The ordered alloys, InAs, GaSb, AlSb, AlP, BP, BAs, BeTe, CdSe, the polar faces of CdS, compound contacts on any of these but Si and Ge, hole barriers, interface energies and the effect of changing the face are unchecked.", "properties": {"electron barrier": {"bar": "missed, with an error in a change of 0.42 eV, against a bar of 0.40 and 1.50 for predicting no change, once two partly finished cases are counted", "least_change_taken_as_resolved": "0.45 eV"}}, "failed": {"a barrier's change between two contacts on one III–V crystal": "an error in a change of 0.22 eV, against a bar of 0.40 and 0.17 for predicting no change", "a barrier's change between two nitrides or other such compounds on Si or Ge": "an error in a change of 0.36 eV, against a bar of 0.40 and 0.26 for predicting no change"}}, "notes": ["arsenic's chemical potential is against its layers as r²SCAN relaxed them, which lie much further apart than in grey arsenic", "every interface is clean and at 0 K; the search lets the outer 3 to 4 Å of each crystal mix, which for a reactive metal can take up most or all of the contact, as that may be only 11 Å thick", "the search is short and can miss the lowest arrangement, and the barriers have no image lowering or band bending", "the k-mesh is shifted to leave out the zone's centre, so states at a band's very edge aren't sampled; a negative barrier means that the Fermi level lies in the band, and its size is rough", "VASP supplied the band edges' small steps from the k-mesh to the true extrema, and the spin–orbit shift", "the two mixed elements' chemical potentials differ as the energies of formation of GaAs and GaSb do, or as nearly as the contact allows", "Ga₂AsSb is an ordered crystal, which stands for the alloy with equal parts", "a parent compound's calculated gap is 0.2 to 0.4 eV too narrow, so this crystal's is probably narrower than the real alloy's"], "caution": "Some of these results are doubtful; see the notes after them.", "electron_barrier_eV": -0.24, "hole_barrier_eV": 0.65, "hse06_band_gap_eV": 0.41, "interface_energy_J_per_m2": 0.58, "interface_energy_with_no_reservoir_J_per_m2": 0.94, "values_are": "means over the cells", "cells_without_a_result": 0, "barrier_standard_error_eV": 0.2, "barrier_standard_error_is": "from the difference between a cell's two interfaces", "chemical_potentials_against_the_elements_eV": {"Ga": -0.2, "As": -0.63, "Sb": -0.2, "Y": -0.96, "Si": -0.58}, "cells": [{"contact_face": "(10-10)", "contact_strains_percent": [0.3, -5.7], "area_angstrom2": 104.6, "formula": "As24Ga53Sb24Si52Y35", "electron_barrier_eV": -0.24, "hole_barrier_eV": 0.65, "interface_energy_J_per_m2": 0.58, "rough_electron_barriers_at_the_semiconductors_upper_and_lower_faces_from_the_field_in_its_middle_eV": [-0.43, -0.04], "k_mesh": [4, 2, 1], "largest_force_eV_per_angstrom": 0.093, "relaxation_settled": true, "thickest_mixed_layer_angstrom": 2.8, "contact_atoms": 87, "contact_atoms_over_3.6_angstrom_from_the_semiconductors": 55, "structure_from_the_learned_potential": {"lattice_angstrom": [[8.351, 0.0, 0.0], [0.0, 12.527, 0.0], [2.233, -0.901, 40.914]], "species": ["Si", "Si", "Si", "Si", "Si", "Si", "Si", "Y", "Y", "Y", "Y", "Si", "Si", "Si", "Si", "Y", "Y", "Si", "Si", "Si", "Ga", "Y", "Y", "Ga", "Ga", "Ga", "Ga", "Y", "Sb", "Sb", "Sb", "Sb", "Sb", "Sb", "Ga", "Ga", "Ga", "Ga", "Ga", "Ga", "As", "As", "As", "As", "As", "As", "Ga", "Ga", "Ga", "Ga", "Ga", "Ga", "Sb", "Sb", "Sb", "Sb", "Sb", "Sb", "Ga", "Ga", "Ga", "Ga", "Ga", "Ga", "As", "As", "As", "As", "As", "As", "Ga", "Ga", "Ga", "Ga", "Ga", "Ga", "Sb", "Sb", "Sb", "Sb", "Sb", "Sb", "Ga", "Ga", "Ga", "Ga", "Ga", "Ga", "As", "As", "As", "As", "As", "As", "Ga", "Ga", "Ga", "Ga", "Ga", "Ga", "Sb", "Sb", "Sb", "Sb", "Sb", "Sb", "Ga", "Ga", "Ga", "Ga", "Ga", "Ga", "As", "As", "As", "As", "As", "As", "Y", "Y", "Y", "Ga", "Ga", "Ga", "Ga", "Ga", "Si", "Si", "Ga", "Y", "Y", "Si", "Si", "Si", "Y", "Si", "Y", "Y", "Y", "Si", "Y", "Si", "Si", "Si", "Si", "Si", "Si", "Si", "Y", "Y", "Y", "Y", "Si", "Si", "Si", "Si", "Si", "Si", "Si", "Si", "Si", "Si", "Si", "Si", "Y", "Y", "Y", "Y", "Y", "Y", "Y", "Y", "Si", "Si", "Si", "Si", "Si", "Si", "Si", "Si", "Y", "Y", "Y", "Y", "Si", "Si", "Si", "Si"], "cartesian_positions_angstrom": [[2.098, 9.955, -16.834], [6.273, 10.002, -16.958], [6.272, 3.206, -15.588], [2.098, 3.227, -15.925], [6.271, 0.87, -15.266], [2.095, 0.875, -15.29], [2.096, 7.486, -15.395], [4.173, 5.183, -15.276], [8.371, 5.182, -15.278], [8.324, 11.322, -15.362], [4.219, 11.323, -15.362], [6.271, 7.188, -14.927], [2.096, 9.912, -14.085], [6.271, 9.538, -14.404], [2.095, 3.9, -13.688], [8.406, 1.976, -13.553], [4.136, 1.977, -13.552], [2.096, 6.18, -13.439], [6.277, 3.906, -13.276], [6.272, 12.481, -13.098], [2.099, 12.33, -13.069], [4.105, 8.184, -13.066], [0.085, 8.181, -13.069], [6.272, 10.302, -11.998], [2.092, 10.24, -11.648], [6.271, 2.037, -11.555], [6.268, 6.132, -12.403], [2.091, 4.47, -10.998], [0.205, 2.056, -10.302], [3.981, 2.055, -10.305], [4.331, 6.363, -10.35], [-0.149, 6.365, -10.349], [4.261, 10.378, -10.213], [8.276, 10.38, -10.21], [4.302, 4.216, -8.726], [8.234, 4.214, -8.725], [4.156, 0.012, -8.662], [0.025, 0.013, -8.66], [4.234, 8.31, -8.602], [8.296, 8.31, -8.6], [6.266, 0.013, -7.309], [6.266, 4.178, -7.25], [6.265, 8.361, -7.2], [2.091, 12.502, -7.271], [2.09, 4.221, -7.388], [2.089, 8.328, -7.303], [6.263, 10.468, -5.889], [6.264, 2.072, -5.897], [6.264, 6.276, -5.873], [2.088, 10.404, -5.9], [2.088, 2.118, -5.941], [2.088, 6.263, -5.92], [0.0, 10.439, -4.326], [8.351, 2.088, -4.326], [0.0, 6.264, -4.326], [4.176, 10.439, -4.326], [4.176, 2.088, -4.326], [4.176, 6.264, -4.326], [0.0, 0.0, -2.748], [8.351, 4.176, -2.748], [8.351, 8.351, -2.748], [4.176, 12.527, -2.748], [4.176, 4.176, -2.748], [4.176, 8.351, -2.748], [6.264, 0.0, -1.374], [6.264, 4.176, -1.374], [6.264, 8.351, -1.374], [2.088, 12.527, -1.374], [2.088, 4.176, -1.374], [2.088, 8.351, -1.374], [6.264, 10.439, 0.0], [6.264, 2.088, 0.0], [6.264, 6.264, 0.0], [2.088, 10.439, 0.0], [2.088, 2.088, 0.0], [2.088, 6.264, 0.0], [0.0, 10.439, 1.579], [8.351, 2.088, 1.579], [0.0, 6.264, 1.579], [4.176, 10.439, 1.579], [4.176, 2.088, 1.579], [4.176, 6.264, 1.579], [0.0, 0.0, 3.158], [8.351, 4.176, 3.158], [8.351, 8.351, 3.158], [4.176, 12.527, 3.158], [4.176, 4.176, 3.158], [4.176, 8.351, 3.158], [6.264, 0.0, 4.531], [6.264, 4.176, 4.531], [6.264, 8.351, 4.531], [2.088, 12.527, 4.531], [2.088, 4.176, 4.531], [2.088, 8.351, 4.531], [6.251, 10.435, 5.891], [6.223, 2.094, 5.904], [6.244, 6.266, 5.874], [2.082, 10.44, 5.892], [2.09, 2.087, 5.918], [2.136, 6.266, 5.87], [4.165, 10.353, 7.489], [0.022, 6.273, 7.408], [-0.011, 10.322, 7.504], [4.189, 6.366, 7.502], [-0.033, 2.128, 7.513], [4.162, 2.081, 7.56], [-0.125, 12.454, 8.969], [4.243, 12.368, 9.06], [4.19, 4.321, 9.038], [0.006, 4.319, 9.064], [8.315, 8.19, 9.135], [4.237, 8.37, 9.221], [6.186, 12.476, 10.743], [2.056, 12.455, 10.534], [2.095, 8.357, 10.561], [6.284, 4.183, 10.577], [2.109, 4.179, 10.571], [6.313, 8.414, 10.615], [-0.019, 2.068, 10.948], [4.216, 2.081, 10.948], [8.318, 10.452, 11.382], [6.345, 6.363, 11.92], [2.143, 6.325, 11.929], [2.138, 0.954, 12.908], [7.452, -0.428, 13.623], [2.38, 9.256, 13.094], [4.266, 6.177, 13.385], [0.066, 6.168, 13.406], [4.723, 8.615, 13.461], [6.345, 4.082, 13.762], [2.187, 4.013, 13.754], [0.112, 8.522, 13.619], [-0.029, 1.954, 13.731], [4.366, 1.895, 13.734], [4.471, 11.51, 13.366], [1.44, 11.351, 13.96], [2.25, 7.356, 15.576], [6.406, 7.37, 15.596], [6.368, 1.029, 15.852], [4.293, 3.089, 15.753], [2.266, 0.992, 15.85], [0.134, 3.063, 15.773], [0.148, 9.353, 15.831], [4.326, 9.416, 15.795], [0.199, 11.67, 16.14], [4.32, 5.402, 15.747], [0.138, 5.386, 15.762], [4.341, 11.677, 16.37], [2.238, 10.271, 17.705], [2.231, 4.124, 17.649], [6.438, 10.279, 17.692], [6.41, 4.126, 17.655], [4.339, 7.895, 17.689], [4.324, 1.76, 17.775], [0.159, 7.814, 17.676], [0.15, 1.693, 17.767], [4.338, 11.82, 18.968], [4.327, 5.447, 19.28], [0.16, 11.771, 19.093], [0.151, 5.433, 19.289], [4.336, 9.465, 19.584], [4.325, 3.143, 19.692], [0.153, 9.426, 19.551], [0.149, 3.13, 19.669], [2.249, 1.096, 19.785], [2.244, 7.356, 19.742], [6.41, 1.096, 19.783], [6.416, 7.354, 19.748], [2.232, 10.44, 21.602], [2.241, 4.197, 21.511], [6.43, 10.441, 21.603], [6.415, 4.197, 21.511], [4.33, 12.461, 21.49], [4.327, 6.162, 21.601], [0.153, 12.48, 21.478], [0.152, 6.141, 21.602], [4.33, 2.275, 21.977], [4.332, 8.451, 21.726], [0.156, 2.285, 21.957], [0.156, 8.433, 21.667], [2.22, 0.985, 23.556], [2.219, 7.147, 23.53], [6.438, 0.984, 23.554], [6.441, 7.146, 23.533], [4.33, 11.374, 23.574], [4.332, 4.815, 23.594], [0.154, 11.405, 23.578], [0.156, 4.879, 23.634]]}, "structure_relaxed_in_r2scan": {"lattice_angstrom": [[8.351, 0.0, 0.0], [0.0, 12.527, 0.0], [2.219, -0.818, 40.962]], "species": ["Si", "Si", "Si", "Si", "Si", "Si", "Si", "Y", "Y", "Y", "Y", "Si", "Si", "Si", "Si", "Y", "Y", "Si", "Si", "Si", "Ga", "Y", "Y", "Ga", "Ga", "Ga", "Ga", "Y", "Sb", "Sb", "Sb", "Sb", "Sb", "Sb", "Ga", "Ga", "Ga", "Ga", "Ga", "Ga", "As", "As", "As", "As", "As", "As", "Ga", "Ga", "Ga", "Ga", "Ga", "Ga", "Sb", "Sb", "Sb", "Sb", "Sb", "Sb", "Ga", "Ga", "Ga", "Ga", "Ga", "Ga", "As", "As", "As", "As", "As", "As", "Ga", "Ga", "Ga", "Ga", "Ga", "Ga", "Sb", "Sb", "Sb", "Sb", "Sb", "Sb", "Ga", "Ga", "Ga", "Ga", "Ga", "Ga", "As", "As", "As", "As", "As", "As", "Ga", "Ga", "Ga", "Ga", "Ga", "Ga", "Sb", "Sb", "Sb", "Sb", "Sb", "Sb", "Ga", "Ga", "Ga", "Ga", "Ga", "Ga", "As", "As", "As", "As", "As", "As", "Y", "Y", "Y", "Ga", "Ga", "Ga", "Ga", "Ga", "Si", "Si", "Ga", "Y", "Y", "Si", "Si", "Si", "Y", "Si", "Y", "Y", "Y", "Si", "Y", "Si", "Si", "Si", "Si", "Si", "Si", "Si", "Y", "Y", "Y", "Y", "Si", "Si", "Si", "Si", "Si", "Si", "Si", "Si", "Si", "Si", "Si", "Si", "Y", "Y", "Y", "Y", "Y", "Y", "Y", "Y", "Si", "Si", "Si", "Si", "Si", "Si", "Si", "Si", "Y", "Y", "Y", "Y", "Si", "Si", "Si", "Si"], "cartesian_positions_angstrom": [[2.092, 10.006, -17.022], [6.266, 10.02, -17.044], [6.268, 3.206, -15.578], [2.092, 3.194, -15.909], [6.264, 0.876, -15.266], [2.091, 0.866, -15.318], [2.092, 7.499, -15.391], [4.153, 5.179, -15.267], [8.381, 5.179, -15.266], [8.327, 11.322, -15.421], [4.206, 11.32, -15.42], [6.267, 7.108, -14.908], [2.092, 9.869, -14.121], [6.268, 9.503, -14.529], [2.09, 3.896, -13.687], [8.383, 1.989, -13.596], [4.152, 1.989, -13.597], [2.09, 6.197, -13.427], [6.266, 3.949, -13.276], [6.273, 12.474, -13.099], [2.097, 12.372, -13.087], [4.131, 8.173, -13.118], [0.051, 8.176, -13.118], [6.263, 10.296, -12.067], [2.088, 10.288, -11.702], [6.266, 2.056, -11.552], [6.27, 6.162, -12.335], [2.091, 4.467, -11.031], [0.211, 2.054, -10.311], [3.969, 2.053, -10.311], [4.3, 6.352, -10.315], [-0.116, 6.353, -10.314], [4.268, 10.373, -10.245], [8.259, 10.373, -10.245], [4.312, 4.192, -8.72], [8.22, 4.193, -8.719], [4.155, -0.0, -8.69], [0.021, 0.0, -8.69], [4.224, 8.319, -8.609], [8.305, 8.32, -8.608], [6.264, 0.005, -7.325], [6.265, 4.166, -7.23], [6.264, 8.369, -7.204], [2.088, 12.497, -7.282], [2.09, 4.206, -7.39], [2.089, 8.336, -7.291], [6.264, 10.474, -5.899], [6.264, 2.054, -5.904], [6.264, 6.278, -5.884], [2.088, 10.414, -5.91], [2.088, 2.111, -5.955], [2.088, 6.25, -5.934], [0.0, 10.439, -4.326], [8.351, 2.088, -4.326], [0.0, 6.264, -4.326], [4.176, 10.439, -4.326], [4.176, 2.088, -4.326], [4.176, 6.264, -4.326], [0.0, 0.0, -2.748], [8.351, 4.176, -2.748], [8.351, 8.351, -2.748], [4.176, 12.527, -2.748], [4.176, 4.176, -2.748], [4.176, 8.351, -2.748], [6.264, 0.0, -1.374], [6.264, 4.176, -1.374], [6.264, 8.351, -1.374], [2.088, 12.527, -1.374], [2.088, 4.176, -1.374], [2.088, 8.351, -1.374], [6.264, 10.439, 0.0], [6.264, 2.088, 0.0], [6.264, 6.264, 0.0], [2.088, 10.439, 0.0], [2.088, 2.088, 0.0], [2.088, 6.264, 0.0], [0.0, 10.439, 1.579], [8.351, 2.088, 1.579], [0.0, 6.264, 1.579], [4.176, 10.439, 1.579], [4.176, 2.088, 1.579], [4.176, 6.264, 1.579], [0.0, 0.0, 3.158], [8.351, 4.176, 3.158], [8.351, 8.351, 3.158], [4.176, 12.527, 3.158], [4.176, 4.176, 3.158], [4.176, 8.351, 3.158], [6.264, 0.0, 4.531], [6.264, 4.176, 4.531], [6.264, 8.351, 4.531], [2.088, 12.527, 4.531], [2.088, 4.176, 4.531], [2.088, 8.351, 4.531], [6.248, 10.427, 5.907], [6.241, 2.098, 5.916], [6.248, 6.263, 5.894], [2.1, 10.437, 5.915], [2.11, 2.088, 5.921], [2.136, 6.26, 5.886], [4.18, 10.371, 7.537], [0.028, 6.227, 7.419], [-0.004, 10.274, 7.469], [4.192, 6.371, 7.521], [-0.002, 2.04, 7.473], [4.181, 2.047, 7.544], [-0.046, 12.373, 8.989], [4.396, 12.38, 9.146], [4.211, 4.288, 9.021], [0.043, 4.228, 9.032], [8.333, 8.162, 9.136], [4.247, 8.366, 9.272], [6.141, 12.473, 11.0], [2.332, 12.391, 10.843], [2.085, 8.372, 10.609], [6.333, 4.154, 10.551], [2.115, 4.186, 10.55], [6.348, 8.405, 10.635], [0.037, 1.891, 10.918], [4.25, 2.071, 11.01], [8.328, 10.548, 11.388], [6.357, 6.298, 11.891], [2.13, 6.304, 11.935], [2.183, 1.094, 12.996], [7.363, -0.455, 13.691], [2.272, 9.262, 13.189], [4.279, 6.184, 13.401], [0.058, 6.21, 13.432], [4.659, 8.614, 13.48], [6.354, 4.089, 13.826], [2.17, 4.014, 13.785], [-0.038, 8.58, 13.658], [-0.056, 1.912, 13.762], [4.413, 1.881, 13.791], [4.39, 11.525, 13.2], [1.4, 11.452, 13.967], [2.198, 7.38, 15.645], [6.392, 7.404, 15.674], [6.311, 1.019, 15.935], [4.26, 3.139, 15.721], [2.281, 1.003, 15.939], [0.124, 3.065, 15.78], [0.127, 9.384, 15.879], [4.295, 9.338, 15.845], [0.174, 11.695, 16.133], [4.293, 5.444, 15.747], [0.108, 5.391, 15.747], [4.3, 11.579, 16.055], [2.207, 10.309, 17.752], [2.193, 4.179, 17.687], [6.417, 10.332, 17.729], [6.405, 4.174, 17.684], [4.316, 8.052, 17.829], [4.309, 2.022, 17.783], [0.138, 7.912, 17.746], [0.132, 1.74, 17.78], [4.3, 12.212, 18.333], [4.307, 5.482, 19.315], [0.127, 11.795, 19.152], [0.128, 5.487, 19.315], [4.313, 9.746, 19.662], [4.301, 3.206, 19.768], [0.128, 9.468, 19.593], [0.131, 3.174, 19.682], [2.231, 1.135, 19.785], [2.239, 7.423, 19.821], [6.389, 1.132, 19.786], [6.377, 7.42, 19.812], [2.194, 10.465, 21.706], [2.212, 4.231, 21.516], [6.43, 10.469, 21.701], [6.406, 4.23, 21.509], [4.313, 12.432, 21.377], [4.311, 6.182, 21.642], [0.131, 12.516, 21.503], [0.134, 6.168, 21.628], [4.308, 2.244, 21.95], [4.315, 8.464, 21.69], [0.136, 2.288, 21.921], [0.133, 8.445, 21.697], [2.202, 1.049, 23.573], [2.205, 7.202, 23.547], [6.422, 1.049, 23.568], [6.413, 7.201, 23.546], [4.316, 11.501, 23.565], [4.308, 4.854, 23.635], [0.135, 11.507, 23.632], [0.133, 5.032, 23.749]]}}], "notes_on_the_results": {"notes": ["at electron barriers under 0.19 eV the Fermi level is inside r²SCAN's own conduction band, whose electrons may hold the barrier up", "in its cell the two crystals have mixed, so the interface isn't abrupt: the barrier there is that of the mixed layer found, and not of the contact's own crystal and face, and the interface energy includes the heat of that reaction, as far as this thin cell and short search let it go", "the search could add or remove atoms at the chemical potentials given, as if from a reservoir, and the interface energy includes what that gained; had the two crystals been their only source, with pure elements left over or the alloy's proportions shifted, the same cells would give 0.94 J/m², or less if those elements reacted in turn", "along (001) this ordered alloy is a stack of pure planes, and the search tried only three of each face's four endings, so which parent compound's layer meets the contact, and a surplus of up to a plane, may come from that limit or from only a slight preference"]}, "run_times": ["structure search with the learned potential PET-MAD (188 atoms): 842 s on 16 vCPUs (AMD EPYC).", "r²SCAN relaxation in our DFT code (188 atoms): 398 s on 60 vCPUs (Intel Xeon).", "r²SCAN single point in our DFT code (188 atoms): 343 s on 60 vCPUs (Intel Xeon)."]}